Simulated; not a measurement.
{"formula": "Ca3SnO", "space_group": "Pm-3m", "property": "point defect", "of": {"defect": "Cl on O's site"}, "method": {"name": "HSE06 supercell at one k-point, with the atoms held where r²SCAN left them after a search in PBEsol, and corrected for its size", "program": "VASP 6.6.1, with our DFT code for the band gap and the permittivities, and pydefect 0.10.1 for the correction", "known_error": "Twenty donors' levels were 0.13 eV from measured ones on average, but the eight deeper than 0.1 eV were 0.3 off and the worst 1.2."}, "notes": ["A shallow level's depth isn't the hybrid's own, since the model takes its mass and permittivity from the study in r²SCAN.", "The values leave out spin–orbit coupling.", "The remaining notes are on the crystal's structure and ground state.", "With spin–orbit coupling a gap in r²SCAN is usually too narrow, so it needn't be nearer the real one than the gap without."], "caution": "Some of these results are doubtful; see the notes after them.", "structure": {"cell": {"a": 4.817}, "sites": [["Ca", "3c", 0, 0.5, 0.5], ["Sn", "1a", 0, 0, 0], ["O", "1b", 0.5, 0.5, 0.5]], "relaxed_in": "r²SCAN", "starting_structure": "a measured one from the Crystallography Open Database"}, "values": {"host_band_gap_eV": 0.37, "stable_charges": [1, 0], "transition_levels": [{"charges": "+1/0", "above_valence_band_eV": 0.37, "below_conduction_band_eV": 0.0, "kind": "shallow donor"}]}, "ground_state": {"method": "r²SCAN", "program": "our DFT code", "energy_above_hull_meV_per_atom": 0, "magnetic_order": "none"}, "notes_on_the_results": {"notes": ["Charges from +1 to −1 were calculated, in a supercell of 50 atoms whose images lie 10.8 Å apart. There, at one mean-value k-point, away from Γ, VASP relaxed seven defect structures with PBEsol, and then, with r²SCAN, the best at each charge that the defect held. A relaxation stops, often at its first step in the second functional, once it is predicted to gain under 4 meV more in the first or 8 meV in the second, and that gain is counted. One that runs out of steps may have up to 50 meV left. The size correction (after Kumagai and Oba) uses a static permittivity of 26, from our DFT code's perturbation theory with r²SCAN. That functional gives this crystal a direct gap of only 0.14 eV, so the permittivity is a rough one, from a coarse k-mesh that avoids the points of high symmetry.", "VASP then ran HSE06 on two of the defect's structures and on the perfect cell, with the atoms held. Those are the states that were stable in r²SCAN or might become so, and the hybrid hasn't tested any other charge. The valence-band top is the perfect cell's highest level, moved by r²SCAN's step from its k-point to the true top, and the gap of 0.4 eV is HSE06's by our DFT code.", "As the Fermi level rises through the gap, the defect's charge goes from +1 to 0. (+1/0) is shallow: no deeper state of its electron was found, and a hydrogen-like model with a calculated band mass of 0.14 free-electron masses binds it by under 0.01 eV. No negative state was found to be stable in the gap.", "Counting from the valence-band top, the study from r²SCAN's energies, in the same gap, has (+1/0) shallow, under 0.01 eV from the conduction-band bottom by a hydrogen-like model.", "At a charge of +1, it has 6 Ca at 2.63 Å, where O had 6 Ca at 2.41 Å.", "In HSE06 some of the charge is in a band at a charge of 0, so that state is left out.", "At a charge of −1 the extra electrons spread widely from each of the search's usual starting structures that settled in PBEsol, whose conduction band lies too low. So three distorted starting structures were relaxed again at a k-point where that band lies 0.33 eV higher. None gave a settled structure with those electrons localised in the gap. A DX centre isn't ruled out.", "These further numbers aren't settled. A state at a charge of 0 isn't counted, since some of the charge is in a band. If it is counted, then by HSE06's own states, at +1 and 0, (+1/0) lies 0.52 eV inside the conduction band. The energy of so spread an electron depends on the cell. At its one k-point, the perfect crystal's lowest empty level lies 0.73 eV above the conduction-band bottom, and the electron gains up to 0.12 eV by exchange with itself.", "With so narrow a gap in r²SCAN the bands are far from parabolic, so the band mass is rough, and so is a shallow level's depth. Only the nearest neighbours are listed, so longer bonds may be left out.", "The remaining notes are on the crystal's structure and ground state.", "In r²SCAN, a gap as narrow as this crystal's is often half the real one, or less."]}, "run_times": {"this_property": ["Our DFT code, HSE06 single point (5 atoms, 128 k-points): 9 s on 16 vCPUs (AMD EPYC).", "Our DFT code, HSE06 single point with band energies, 4 runs (5 atoms, 128 k-points, bands at 2 k-points): 16 to 19 s each on 16 vCPUs (AMD EPYC), summing to 69 s.", "Our DFT code, r²SCAN single point with band energies (5 atoms, 256 k-points, bands at 4 k-points): 5 s on 4 vCPUs (AMD EPYC).", "Our DFT code, r²SCAN DFPT permittivity and Born charges with their ground state (5 atoms, 5×5×5 k-mesh): 31 s on 4 vCPUs (AMD EPYC).", "Our DFT code, r²SCAN DFPT Γ-point phonons with their ground state (5 atoms, 5×5×5 k-mesh): 1.7 min on 4 vCPUs (AMD EPYC).", "pydefect, finite-size charge corrections, 7 runs: 2 to 3 s each on 4 vCPUs (AMD EPYC), summing to 16 s.", "Its runs, timed or not, include those on the perfect crystal, and the semilocal search for the defect's structures."]}}